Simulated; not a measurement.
{"material": "amorphous Ti₆₈Ta₃₂ oxide", "family": "optical oxide films and glasses", "design": {"base": "Ti", "second": "Ta", "second_percent": 32, "third": null, "third_percent": 0, "fourth": null, "fourth_percent": 0}, "nominal_atomic_percent": {"O": 68.35, "Ta": 10.13, "Ti": 21.52}, "method": "One cell of this glass, which learned potentials quenched from the melt and DFT then relaxed. One cell's values scatter about the glass's. Springs kept the hot anions from pairing. So fast a quench leaves more disorder than a real glass has, and the composition may really crystallise or unmix. VASP then calculated the cells in r²SCAN+rVV10 at one k-point, without spin. A cell counts as relaxed if no force is over 0.15 eV/Å. A learned potential proposes how the ions follow a strain or a field, and directions in which it slides are pinned. That can leave one cell's modulus a fifth too high. The moduli are Voigt's averages, an upper bound. Neighbours are counted within 1.32 times the cation's usual distance to its three nearest anions, and their means are over the cations. The mean bond length averages each kind of bond's median. The formation energy is from the elements' crystals and molecules, whose runs had their own cutoff and k-meshes, with no correction. The electrons' responses are plain r²SCAN's. The spectrum is of independent electrons on a finer mesh, with the empty bands raised by HSE06's shift. Tauc's line is fitted where α is 30,000 to 200,000 per cm, and no gap is given where it ends well below the cells' lowest transitions. The index is at 633 nm, from ε∞ in a finite field, with that spectrum's dispersion.", "check_against_measurements": {"summary": "Against measurements on dense films and bulk glasses of oxides and oxynitrides, this method's mean error, and its root-mean-square error in a change, were: density 1% low and 5% (45 cases); Young's modulus 18% low and 21% (29 cases); index 1% high and 3% (34 cases); dielectric constant κ 3% low and 37% (76 cases); Tauc gap 13% low and 23% (31 cases, and 1 with no value). Over amorphous materials of all sorts, they were 1% high and 2% for 50 bond lengths, and 1% high and 13% for 53 coordination numbers. No formation energy or thermal conductivity was compared.", "properties": {"density": {"bar": "met", "least_change_taken_as_resolved": "12%"}, "Young's modulus": {"bar": "missed, with an error in a change of 21% (23% among films), against a bar of 11% and 64% for predicting no change", "least_change_taken_as_resolved": "26%"}, "refractive index": {"bar": "missed, with an error in a change of 4.1% among films, against a bar of 3.5% and 19% for predicting no change", "least_change_taken_as_resolved": "7%"}, "dielectric constant κ": {"bar": "missed, with an error in a change of 37% (45% among films), against a bar of 15% and 90% for predicting no change", "least_change_taken_as_resolved": "57%"}, "Tauc gap": {"bar": "missed, with an error in a change of 23%, against a bar of 9% and 39% for predicting no change", "least_change_taken_as_resolved": "26%"}, "mean bond length": {"bar": "missed, with an error in a change of 2.7% among films, against a bar of 2% and 22% for predicting no change", "least_change_taken_as_resolved": "4%"}, "mean coordination number": {"bar": "missed, with an error in a change of 13% (15% among films), against a bar of 10% and 69% for predicting no change", "least_change_taken_as_resolved": "17%"}}}, "atoms_in_the_cell": {"O": 69, "Ta": 10, "Ti": 22}, "density_g_per_cm3": 5.177, "youngs_modulus_gpa": 89.948, "mean_coordination": 5.344, "mean_bond_length_angstrom": 1.913, "formation_energy_ev_per_atom": -3.195, "static_dielectric_constant": 20.788, "refractive_index": 2.26, "tauc_gap_ev": 4.16, "bulk_modulus_gpa": 74.144, "shear_modulus_gpa": 34.654, "electronic_dielectric_constant": 4.837, "hse06_gap_between_levels_at_gamma_ev": 4.168, "failures": [], "structure_from_the_learned_potential": {"cubic_cell_side_angstrom": 10.796, "positions_angstrom": {"O": [[9.951, 6.666, 3.42], [1.202, 7.155, 8.053], [6.1, 4.95, 6.011], [1.666, 1.519, 5.926], [4.142, 4.688, 2.061], [10.621, 1.179, 3.672], [10.08, 6.006, 9.799], [6.893, 7.43, 7.177], [2.638, 5.452, 9.71], [7.474, 6.91, 4.209], [9.984, 0.348, 6.329], [9.135, 4.026, 3.684], [1.924, 8.046, 3.579], [6.349, 0.462, 1.444], [6.992, 1.4, 6.845], [5.408, 7.999, 5.036], [5.855, 3.257, 0.249], [3.431, 2.656, 8.87], [0.762, 3.81, 10.248], [8.582, 5.345, 7.549], [4.515, 8.86, 2.657], [5.389, 9.822, 7.313], [7.611, 2.555, 1.942], [3.353, 8.029, 6.153], [0.792, 6.924, 1.122], [1.326, 4.369, 2.045], [8.524, 8.31, 0.009], [9.727, 7.216, 6.159], [1.179, 6.01, 5.23], [2.317, 10.094, 1.677], [5.022, 6.37, 8.298], [9.458, 5.187, 1.277], [3.033, 4.604, 7.035], [0.922, 8.899, 6.013], [6.666, 2.698, 4.608], [4.991, 6.262, 0.204], [7.265, 5.627, 9.817], [3.668, 8.33, 8.569], [5.705, 8.964, 0.134], [2.112, 1.645, 2.935], [0.491, 4.65, 7.627], [4.4, 2.053, 5.972], [4.526, 1.954, 3.211], [1.162, 1.05, 0.104], [3.253, 10.405, 4.623], [8.061, 9.473, 5.441], [8.316, 0.04, 10.742], [6.368, 4.884, 3.175], [8.019, 9.894, 8.199], [8.26, 0.905, 3.681], [6.125, 1.224, 9.545], [7.521, 8.983, 2.531], [3.243, 2.7, 0.738], [2.758, 3.566, 4.359], [10.245, 2.125, 1.378], [10.652, 9.927, 1.628], [3.988, 6.074, 4.415], [9.535, 8.125, 8.393], [1.933, 10.35, 7.996], [10.224, 0.465, 8.995], [3.958, 0.242, 10.652], [0.429, 9.05, 9.992], [0.87, 2.342, 8.398], [6.251, 3.622, 8.055], [3.012, 8.178, 0.206], [10.162, 9.213, 3.975], [7.35, 6.219, 1.504], [5.993, 10.576, 4.175], [8.796, 2.589, 10.054]], "Ta": [[1.136, 8.741, 0.87], [5.771, 4.936, 1.26], [6.748, 5.378, 7.961], [2.097, 3.997, 8.567], [0.694, 0.757, 7.386], [3.1, 1.478, 4.675], [6.308, 1.358, 3.26], [0.323, 7.656, 4.608], [7.396, 1.805, 0.129], [10.321, 6.205, 7.874]], "Ti": [[9.301, 2.384, 2.951], [3.568, 8.629, 4.174], [2.718, 5.121, 5.297], [4.062, 9.556, 0.916], [2.82, 3.411, 2.354], [9.563, 10.734, 4.608], [3.817, 6.834, 9.751], [4.937, 8.076, 7.183], [8.521, 6.422, 0.024], [9.477, 9.628, 9.569], [8.526, 5.665, 3.068], [6.573, 0.187, 8.019], [7.215, 9.511, 0.867], [6.835, 8.885, 4.187], [2.047, 8.58, 7.401], [4.289, 1.973, 10.312], [5.859, 5.988, 4.549], [10.714, 2.093, 10.172], [5.995, 2.851, 6.256], [0.836, 0.711, 1.888], [8.4, 8.382, 6.92], [0.394, 5.179, 0.722]]}}, "structure_relaxed_by_dft": {"cubic_cell_side_angstrom": 10.835, "positions_angstrom": {"O": [[9.987, 6.694, 3.447], [1.208, 7.207, 8.101], [6.132, 4.988, 6.021], [1.685, 1.499, 5.954], [4.162, 4.701, 2.067], [10.663, 1.168, 3.694], [10.105, 6.037, 9.833], [6.927, 7.466, 7.197], [2.664, 5.468, 9.727], [7.484, 6.932, 4.209], [10.015, 0.327, 6.364], [9.173, 4.046, 3.683], [1.913, 8.104, 3.583], [6.385, 0.466, 1.449], [7.002, 1.383, 6.857], [5.426, 8.033, 5.049], [5.882, 3.264, 0.261], [3.429, 2.653, 8.902], [0.769, 3.821, 10.272], [8.608, 5.407, 7.579], [4.518, 8.863, 2.66], [5.414, 9.857, 7.345], [7.646, 2.562, 1.955], [3.373, 8.093, 6.179], [0.793, 6.937, 1.137], [1.338, 4.366, 2.018], [8.537, 8.332, 10.829], [9.78, 7.272, 6.191], [1.197, 6.039, 5.243], [2.34, 10.147, 1.674], [5.049, 6.403, 8.328], [9.497, 5.218, 1.277], [3.029, 4.618, 7.054], [0.946, 8.936, 6.043], [6.686, 2.723, 4.619], [5.001, 6.28, 0.208], [7.279, 5.641, 9.854], [3.69, 8.355, 8.596], [5.719, 8.997, 0.138], [2.118, 1.658, 2.948], [0.496, 4.696, 7.67], [4.42, 2.086, 5.98], [4.548, 1.942, 3.236], [1.163, 1.058, 0.111], [3.282, 10.448, 4.618], [8.078, 9.505, 5.454], [8.34, 0.024, 10.775], [6.378, 4.897, 3.175], [8.036, 9.932, 8.23], [8.295, 0.933, 3.71], [6.147, 1.24, 9.579], [7.546, 9.011, 2.533], [3.284, 2.679, 0.751], [2.76, 3.576, 4.357], [10.29, 2.132, 1.394], [10.711, 9.966, 1.677], [3.995, 6.108, 4.453], [9.575, 8.177, 8.42], [1.921, 10.388, 8.063], [10.266, 0.46, 9.036], [3.977, 0.224, 10.672], [0.404, 9.069, 10.086], [0.86, 2.353, 8.419], [6.279, 3.64, 8.067], [3.013, 8.206, 0.207], [10.188, 9.242, 4.019], [7.384, 6.232, 1.51], [6.032, 10.607, 4.175], [8.837, 2.575, 10.115]], "Ta": [[1.149, 8.761, 0.907], [5.803, 4.95, 1.255], [6.768, 5.408, 7.978], [2.091, 4.009, 8.599], [0.694, 0.754, 7.412], [3.114, 1.492, 4.684], [6.342, 1.361, 3.269], [0.325, 7.69, 4.643], [7.414, 1.806, 0.148], [10.361, 6.255, 7.91]], "Ti": [[9.352, 2.392, 2.964], [3.577, 8.667, 4.193], [2.729, 5.126, 5.313], [4.071, 9.58, 0.917], [2.845, 3.43, 2.349], [9.601, 10.782, 4.634], [3.833, 6.86, 9.785], [4.96, 8.11, 7.202], [8.54, 6.443, 0.016], [9.509, 9.666, 9.606], [8.57, 5.688, 3.072], [6.591, 0.191, 8.056], [7.242, 9.535, 0.864], [6.86, 8.909, 4.196], [2.06, 8.627, 7.443], [4.295, 1.955, 10.327], [5.871, 6.006, 4.551], [10.753, 2.095, 10.197], [6.028, 2.854, 6.27], [0.852, 0.711, 1.901], [8.425, 8.44, 6.946], [0.395, 5.198, 0.714]]}}, "run_times": ["melt and quench on the learned potential PET-MAD-S 1.6 (with VASP's single points, to correct its pressure), 6 runs (98 to 101 atoms): 7,466 to 9,910 s each on 4 vCPUs (AMD EPYC).", "r²SCAN+rVV10 relaxation in VASP, 6 runs (98 to 101 atoms): 348 to 2,146 s each on 16 vCPUs (AMD EPYC, Intel Xeon).", "r²SCAN response to a field in VASP, 4 runs (98 to 101 atoms): 1,794 to 2,245 s each on 16 vCPUs (AMD EPYC, Intel Xeon).", "r²SCAN+rVV10 force constants in VASP, 4 runs (98 to 101 atoms): 649 to 1,600 s each on 16 vCPUs (AMD EPYC, Intel Xeon).", "r²SCAN+rVV10 elastic constants in VASP, 6 runs (98 to 101 atoms): 1,229 to 3,442 s each on 16 vCPUs (AMD EPYC, Intel Xeon).", "HSE06 levels in VASP, 4 runs (98 to 101 atoms): 286 to 361 s each on 16 vCPUs (AMD EPYC).", "r²SCAN optical spectrum in VASP, 4 runs (98 to 101 atoms): 700 to 1,177 s each on 16 vCPUs (AMD EPYC)."]}